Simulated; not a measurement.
{"material": "amorphous Zn₀.₈B₀.₂O₁.₁ on Si", "family": "amorphous insulators on silicon, germanium and other cubic channels", "design": {"channel": "Si", "host": "Zn", "guest": "B", "share": 0.2, "nitrogen": 0}, "what": "one periodic stack of amorphous Zn₀.₈B₀.₂O₁.₁ and Si(001), with two interfaces", "formula": "Zn56B14O93Si88", "method": "A stack is periodic, with two abrupt interfaces on Si(001), and has no native oxide, interlayer, hydrogen or fixed charge. The insulator has just enough extra anions to take the electrons of the faces' cut bonds. The insulator was melted and quenched between the faces by the learned potential PET-MAD, with every mass set to 25 u, under restraints that keep the channel whole, its back bonds free of anions, the anions apart and the film unpolarised. Then r²SCAN relaxed it for up to about eight steps at one k-point, with the channel's inner planes held, and lined up the two sides by the potentials at their atoms. The insulator's edges are medians over 6 cells of the glass alone, which PET-MAD quenched and r²SCAN relaxed. They are from PBE0 with 1/ε∞ of exact exchange, in one snapshot of PET-MAD's zero-point and 300 K vibrations. The channel's edges are HSE06's at r²SCAN's lattice, with the valence edge raised as spin–orbit coupling raises r²SCAN's. The code is our DFT code, but for the channel's lattice and spin–orbit shift and the glass's ε∞, which are VASP's.", "check_against_measurements": {"summary": "This method failed its check, against internal photoemission from one group on 12 channels and photoemission from seven groups on silicon. Between channels, a change in the insulator's conduction edge over the channel's valence edge was 0.68 eV off (root mean square), where 0.5 was allowed and predicting no change gives 0.70. A change of insulator was 0.69 eV off for electrons, against 0.64, and 0.87 for holes, against 0.92. Without silica, both were about twice as far off as predicting no change. Against internal photoemission, the conduction edges of insulators other than silica lay 0.5 eV too low on silicon, on average, and 0.5 eV too high on germanium. Barriers for holes were 0.7 eV too high on average, and Al₂O₃'s and HfO₂'s on silicon 0.9 to 2.3 eV too high. Nine of the alloy channels weren't compared, SiGe among them. The channel's gap, which the barrier for electrons subtracts, is unchecked, as are the density, the permittivity and the bonds.", "properties": {}}, "caveats": ["The potential feels no long-range field, and it sets where the ions near the interface end up, and so the interface's dipole. Melting eight pairs again in r²SCAN moved their mean barriers by up to 0.7 eV, and the standard errors leave that out.", "A stack has a gap if r²SCAN gives it over 0.3 eV at its one k-point. The others are averaged in, and the mean is unsound if they are the majority.", "By our own rule, a cell is partly crystallised if its cations' strongest Bragg peak is over half a perfect crystal's. Glassy ones have 0.15 to 0.4 of it, and some lie between.", "The hybrid's gaps of these glasses can miss those of real films by about 2 eV either way. Silica's is 9.9 eV against a measured 8.9 (Afanas'ev and Stesmans, 2000)."], "this_stack": {"electron_barrier_ev": -0.184, "hole_barrier_ev": 3.271, "r2scan_gap_at_one_k_point_ev": 0.544}, "mean_of_all_stacks": {"electron_barrier_ev": null, "hole_barrier_ev": null, "percent_with_a_gap": 40.0}, "partly_crystallised": false, "strongest_bragg_peak_of_the_cations": 0.151, "mean_atom_of_the_channel_faces": {"bonds_to_insulator_anions": 2.062, "bonds_to_insulator_cations": 0.0, "bonds_along_the_face": 0.0, "share_with_under_four_bonds": 0.0}, "largest_force_left_ev_angstrom": 0.125, "quench_ps": 15.3, "structure_from_learned_potential": {"lattice_angstrom": [[10.88, 0.0, 0.0], [0.0, 10.88, 0.0], [0.0, 0.0, 32.614]], "sites_fractional": [["Si", 0.9852, 0.9773, 0.418], ["Si", 0.273, 0.275, 0.4157], ["Si", 0.0301, 0.5296, 0.4165], ["Si", 0.2342, 0.7411, 0.4197], ["Si", 0.5151, 0.0213, 0.4158], ["Si", 0.7235, 0.2276, 0.417], ["Si", 0.4864, 0.4786, 0.4195], ["Si", 0.7638, 0.7864, 0.4154], ["Si", 0.1286, 0.3816, 0.3751], ["Si", 0.3749, 0.1292, 0.3744], ["Si", 0.1264, 0.8749, 0.3752], ["Si", 0.382, 0.6311, 0.3796], ["Si", 0.6258, 0.376, 0.3757], ["Si", 0.8792, 0.1276, 0.3783], ["Si", 0.6251, 0.8849, 0.3727], ["Si", 0.8729, 0.63, 0.3784], ["Si", 0.0016, 0.2527, 0.3351], ["Si", 0.2502, 0.0012, 0.334], ["Si", 0.9994, 0.7495, 0.334], ["Si", 0.2566, 0.5065, 0.3345], ["Si", 0.5017, 0.252, 0.3329], ["Si", 0.755, 0.0074, 0.3331], ["Si", 0.5011, 0.7516, 0.3345], ["Si", 0.7526, 0.5022, 0.3352], ["Si", 0.125, 0.125, 0.2919], ["Si", 0.375, 0.375, 0.2919], ["Si", 0.125, 0.625, 0.2919], ["Si", 0.375, 0.875, 0.2919], ["Si", 0.625, 0.125, 0.2919], ["Si", 0.875, 0.375, 0.2919], ["Si", 0.625, 0.625, 0.2919], ["Si", 0.875, 0.875, 0.2919], ["Si", 0.0, 0.0, 0.2502], ["Si", 0.25, 0.25, 0.2502], ["Si", 0.0, 0.5, 0.2502], ["Si", 0.25, 0.75, 0.2502], ["Si", 0.5, 0.0, 0.2502], ["Si", 0.75, 0.25, 0.2502], ["Si", 0.5, 0.5, 0.2502], ["Si", 0.75, 0.75, 0.2502], ["Si", 0.125, 0.375, 0.2085], ["Si", 0.375, 0.125, 0.2085], ["Si", 0.125, 0.875, 0.2085], ["Si", 0.375, 0.625, 0.2085], ["Si", 0.625, 0.375, 0.2085], ["Si", 0.875, 0.125, 0.2085], ["Si", 0.625, 0.875, 0.2085], ["Si", 0.875, 0.625, 0.2085], ["Si", 0.0, 0.25, 0.1668], ["Si", 0.25, 0.0, 0.1668], ["Si", 0.0, 0.75, 0.1668], ["Si", 0.25, 0.5, 0.1668], ["Si", 0.5, 0.25, 0.1668], ["Si", 0.75, 0.0, 0.1668], ["Si", 0.5, 0.75, 0.1668], ["Si", 0.75, 0.5, 0.1668], ["Si", 0.125, 0.125, 0.1251], ["Si", 0.375, 0.375, 0.1251], ["Si", 0.125, 0.625, 0.1251], ["Si", 0.375, 0.875, 0.1251], ["Si", 0.625, 0.125, 0.1251], ["Si", 0.875, 0.375, 0.1251], ["Si", 0.625, 0.625, 0.1251], ["Si", 0.875, 0.875, 0.1251], ["Si", 0.0096, 0.991, 0.0844], ["Si", 0.2582, 0.243, 0.0824], ["Si", 0.0055, 0.495, 0.0831], ["Si", 0.2523, 0.7473, 0.0808], ["Si", 0.5007, 0.9988, 0.0806], ["Si", 0.7531, 0.246, 0.0837], ["Si", 0.4985, 0.5015, 0.0832], ["Si", 0.7488, 0.7499, 0.0841], ["Si", 0.1357, 0.3705, 0.0422], ["Si", 0.3802, 0.1199, 0.0352], ["Si", 0.129, 0.8716, 0.0376], ["Si", 0.374, 0.6198, 0.0378], ["Si", 0.6282, 0.3742, 0.0437], ["Si", 0.8854, 0.1178, 0.0456], ["Si", 0.6276, 0.8717, 0.0395], ["Si", 0.8756, 0.6225, 0.0447], ["Si", 0.0225, 0.2276, 0.0035], ["Si", 0.2261, 0.0193, 0.9923], ["Si", 0.9777, 0.7565, 0.0008], ["Si", 0.2738, 0.4672, 0.993], ["Si", 0.4956, 0.2735, 0.9979], ["Si", 0.7857, 0.9751, 0.0037], ["Si", 0.5263, 0.7235, 0.9977], ["Si", 0.7367, 0.516, 0.0028], ["O", 0.1009, 0.8618, 0.6293], ["O", 0.1535, 0.4514, 0.9562], ["Zn", 0.9224, 0.7423, 0.9139], ["O", 0.5126, 0.7081, 0.6234], ["O", 0.9729, 0.606, 0.6516], ["O", 0.1432, 0.2534, 0.7255], ["Zn", 0.3288, 0.4696, 0.6434], ["O", 0.4905, 0.6978, 0.5198], ["O", 0.9208, 0.4179, 0.779], ["O", 0.132, 0.6337, 0.429], ["O", 0.4551, 0.9869, 0.4605], ["Zn", 0.5529, 0.3151, 0.9003], ["B", 0.2117, 0.3441, 0.7068], ["O", 0.8467, 0.0127, 0.8618], ["O", 0.813, 0.4198, 0.5386], ["B", 0.2159, 0.5208, 0.9264], ["Zn", 0.1877, 0.9434, 0.8987], ["B", 0.4675, 0.6972, 0.6627], ["Zn", 0.8333, 0.8743, 0.7364], ["Zn", 0.1062, 0.1452, 0.4964], ["Zn", 0.5663, 0.9361, 0.6882], ["O", 0.8455, 0.8192, 0.6785], ["Zn", 0.2487, 0.6477, 0.7159], ["Zn", 0.1523, 0.691, 0.862], ["O", 0.2362, 0.0393, 0.5222], ["Zn", 0.6951, 0.4017, 0.6901], ["O", 0.6682, 0.548, 0.6635], ["B", 0.5949, 0.2253, 0.8266], ["O", 0.696, 0.9943, 0.73], ["Zn", 0.547, 0.5414, 0.8348], ["B", 0.8004, 0.5409, 0.549], ["O", 0.0199, 0.2808, 0.5172], ["Zn", 0.4686, 0.606, 0.9183], ["O", 0.1197, 0.1254, 0.9854], ["O", 0.879, 0.8675, 0.986], ["O", 0.75, 0.0612, 0.9637], ["O", 0.4739, 0.2325, 0.5183], ["B", 0.4005, 0.7749, 0.8597], ["O", 0.7529, 0.2727, 0.464], ["O", 0.6287, 0.6137, 0.9914], ["Zn", 0.1556, 0.2864, 0.6041], ["O", 0.7082, 0.5915, 0.8106], ["O", 0.6187, 0.3495, 0.8239], ["Zn", 0.1121, 0.776, 0.5807], ["O", 0.1179, 0.0699, 0.8601], ["O", 0.3011, 0.3182, 0.6781], ["O", 0.7665, 0.9279, 0.553], ["Zn", 0.9909, 0.9348, 0.8449], ["Zn", 0.9734, 0.5122, 0.6027], ["O", 0.2343, 0.2184, 0.4597], ["O", 0.6516, 0.3484, 0.7432], ["O", 0.6274, 0.7759, 0.782], ["O", 0.653, 0.983, 0.6357], ["B", 0.7005, 0.0691, 0.9248], ["Zn", 0.8167, 0.9831, 0.6566], ["O", 0.9502, 0.0947, 0.6622], ["O", 0.2545, 0.6665, 0.5745], ["O", 0.2087, 0.1192, 0.614], ["O", 0.0742, 0.8605, 0.7981], ["Zn", 0.3403, 0.1538, 0.6561], ["O", 0.9905, 0.9672, 0.7407], ["O", 0.8779, 0.8767, 0.4292], ["O", 0.9085, 0.3868, 0.7061], ["Zn", 0.2888, 0.5831, 0.7989], ["O", 0.2845, 0.8277, 0.8548], ["O", 0.644, 0.1379, 0.8013], ["Zn", 0.0195, 0.5249, 0.7025], ["O", 0.5117, 0.7658, 0.6953], ["O", 0.4444, 0.9145, 0.5596], ["B", 0.7274, 0.7008, 0.7905], ["O", 0.178, 0.5378, 0.8888], ["Zn", 0.5013, 0.0189, 0.8564], ["Zn", 0.4115, 0.0991, 0.7493], ["O", 0.0752, 0.6908, 0.7218], ["Zn", 0.4887, 0.7021, 0.7529], ["Zn", 0.6373, 0.6404, 0.4899], ["O", 0.6203, 0.1234, 0.4285], ["O", 0.3216, 0.5581, 0.9465], ["O", 0.7917, 0.6316, 0.5193], ["O", 0.454, 0.1647, 0.6066], ["O", 0.4462, 0.0676, 0.6938], ["O", 0.3795, 0.3614, 0.9842], ["Zn", 0.3671, 0.1243, 0.4898], ["Zn", 0.6409, 0.2183, 0.5084], ["O", 0.3685, 0.2511, 0.7725], ["O", 0.4513, 0.5359, 0.7819], ["O", 0.6798, 0.7659, 0.4545], ["Zn", 0.9008, 0.2599, 0.5628], ["B", 0.2061, 0.5707, 0.5521], ["O", 0.5016, 0.8455, 0.8646], ["O", 0.1179, 0.587, 0.8122], ["Zn", 0.604, 0.9334, 0.5811], ["B", 0.0815, 0.9536, 0.7689], ["O", 0.7847, 0.4625, 0.9582], ["Zn", 0.8002, 0.6572, 0.659], ["Zn", 0.2882, 0.8889, 0.7944], ["Zn", 0.4415, 0.5177, 0.5176], ["O", 0.8915, 0.2145, 0.7502], ["O", 0.1877, 0.4671, 0.714], ["O", 0.9456, 0.2866, 0.9654], ["Zn", 0.8639, 0.791, 0.5308], ["O", 0.2672, 0.9693, 0.9484], ["B", 0.8203, 0.0436, 0.5579], ["Zn", 0.0259, 0.7771, 0.6724], ["Zn", 0.0187, 0.1278, 0.7165], ["O", 0.7991, 0.576, 0.5896], ["O", 0.4095, 0.6486, 0.8593], ["O", 0.7566, 0.1689, 0.9028], ["O", 0.4399, 0.9855, 0.7949], ["B", 0.0637, 0.182, 0.8548], ["O", 0.2642, 0.5154, 0.5189], ["O", 0.0348, 0.8101, 0.5308], ["O", 0.2708, 0.8041, 0.4636], ["Zn", 0.2007, 0.2151, 0.7837], ["Zn", 0.0166, 0.6934, 0.7782], ["B", 0.8552, 0.1259, 0.8769], ["Zn", 0.4332, 0.8413, 0.4929], ["Zn", 0.8914, 0.2651, 0.6567], ["Zn", 0.0552, 0.0271, 0.617], ["O", 0.5307, 0.4641, 0.566], ["Zn", 0.6106, 0.9566, 0.7824], ["O", 0.1839, 0.0283, 0.7699], ["O", 0.6136, 0.999, 0.9097], ["O", 0.5807, 0.4881, 0.8937], ["O", 0.3755, 0.3798, 0.427], ["Zn", 0.3331, 0.0496, 0.5741], ["O", 0.9978, 0.4692, 0.4607], ["O", 0.5833, 0.258, 0.9562], ["O", 0.7542, 0.1498, 0.5485], ["Zn", 0.7555, 0.5409, 0.8974], ["Zn", 0.0238, 0.4404, 0.8369], ["O", 0.9345, 0.065, 0.5734], ["Zn", 0.6246, 0.8217, 0.9101], ["O", 0.315, 0.7354, 0.7635], ["Zn", 0.7156, 0.1732, 0.7438], ["Zn", 0.8781, 0.3709, 0.4861], ["Zn", 0.4879, 0.3699, 0.7652], ["O", 0.9851, 0.3316, 0.6113], ["Zn", 0.9772, 0.4501, 0.9371], ["Zn", 0.5979, 0.1583, 0.6375], ["O", 0.054, 0.8205, 0.886], ["Zn", 0.1159, 0.4268, 0.5055], ["O", 0.7183, 0.2409, 0.6662], ["O", 0.2884, 0.3918, 0.5944], ["O", 0.0843, 0.5375, 0.557], ["O", 0.5175, 0.1932, 0.8592], ["Zn", 0.6155, 0.5452, 0.6074], ["Zn", 0.7475, 0.4253, 0.7908], ["B", 0.9118, 0.338, 0.7461], ["O", 0.9194, 0.4898, 0.883], ["O", 0.1118, 0.2751, 0.831], ["O", 0.0476, 0.0133, 0.4614], ["O", 0.37, 0.6164, 0.6717], ["Zn", 0.1473, 0.8948, 0.4964], ["O", 0.5396, 0.5078, 0.4651], ["O", 0.7584, 0.7174, 0.9018], ["Zn", 0.4189, 0.7371, 0.5736], ["O", 0.0075, 0.6749, 0.9606], ["Zn", 0.4395, 0.3121, 0.5716], ["Zn", 0.7709, 0.2778, 0.9558], ["O", 0.4992, 0.7577, 0.9497], ["O", 0.9484, 0.2084, 0.8717], ["O", 0.8408, 0.7389, 0.7764]]}, "structure_after_r2scan": {"lattice_angstrom": [[10.88, 0.0, 0.0], [0.0, 10.88, 0.0], [0.0, 0.0, 32.614]], "sites_fractional": [["Si", 0.9874, 0.9859, 0.4139], ["Si", 0.2677, 0.2791, 0.4155], ["Si", 0.0251, 0.5304, 0.4155], ["Si", 0.2279, 0.7416, 0.4189], ["Si", 0.509, 0.0226, 0.4167], ["Si", 0.7185, 0.2274, 0.4178], ["Si", 0.4812, 0.4806, 0.4178], ["Si", 0.7709, 0.788, 0.4173], ["Si", 0.1245, 0.3833, 0.3747], ["Si", 0.3705, 0.1305, 0.3751], ["Si", 0.1263, 0.8767, 0.3737], ["Si", 0.3774, 0.6327, 0.3793], ["Si", 0.6236, 0.3766, 0.3762], ["Si", 0.8746, 0.1329, 0.3776], ["Si", 0.6206, 0.8804, 0.3763], ["Si", 0.87, 0.6306, 0.3782], ["Si", 0.0003, 0.2532, 0.3343], ["Si", 0.2513, 0.0016, 0.3332], ["Si", 0.9985, 0.7492, 0.3336], ["Si", 0.255, 0.5059, 0.3341], ["Si", 0.5002, 0.2511, 0.3332], ["Si", 0.7509, 0.0039, 0.3343], ["Si", 0.5005, 0.751, 0.3346], ["Si", 0.7512, 0.5014, 0.3349], ["Si", 0.125, 0.125, 0.2919], ["Si", 0.375, 0.375, 0.2919], ["Si", 0.125, 0.625, 0.2919], ["Si", 0.375, 0.875, 0.2919], ["Si", 0.625, 0.125, 0.2919], ["Si", 0.875, 0.375, 0.2919], ["Si", 0.625, 0.625, 0.2919], ["Si", 0.875, 0.875, 0.2919], ["Si", 0.0, 0.0, 0.2502], ["Si", 0.25, 0.25, 0.2502], ["Si", 0.0, 0.5, 0.2502], ["Si", 0.25, 0.75, 0.2502], ["Si", 0.5, 0.0, 0.2502], ["Si", 0.75, 0.25, 0.2502], ["Si", 0.5, 0.5, 0.2502], ["Si", 0.75, 0.75, 0.2502], ["Si", 0.125, 0.375, 0.2085], ["Si", 0.375, 0.125, 0.2085], ["Si", 0.125, 0.875, 0.2085], ["Si", 0.375, 0.625, 0.2085], ["Si", 0.625, 0.375, 0.2085], ["Si", 0.875, 0.125, 0.2085], ["Si", 0.625, 0.875, 0.2085], ["Si", 0.875, 0.625, 0.2085], ["Si", 0.0, 0.25, 0.1668], ["Si", 0.25, 0.0, 0.1668], ["Si", 0.0, 0.75, 0.1668], ["Si", 0.25, 0.5, 0.1668], ["Si", 0.5, 0.25, 0.1668], ["Si", 0.75, 0.0, 0.1668], ["Si", 0.5, 0.75, 0.1668], ["Si", 0.75, 0.5, 0.1668], ["Si", 0.125, 0.125, 0.1251], ["Si", 0.375, 0.375, 0.1251], ["Si", 0.125, 0.625, 0.1251], ["Si", 0.375, 0.875, 0.1251], ["Si", 0.625, 0.125, 0.1251], ["Si", 0.875, 0.375, 0.1251], ["Si", 0.625, 0.625, 0.1251], ["Si", 0.875, 0.875, 0.1251], ["Si", 0.0072, 0.9926, 0.0847], ["Si", 0.2552, 0.2449, 0.0821], ["Si", 0.0035, 0.4964, 0.0832], ["Si", 0.2513, 0.7482, 0.0812], ["Si", 0.499, 0.9997, 0.0807], ["Si", 0.7507, 0.2471, 0.0839], ["Si", 0.497, 0.5023, 0.0834], ["Si", 0.7482, 0.7495, 0.0839], ["Si", 0.1283, 0.37, 0.0415], ["Si", 0.3757, 0.12, 0.0351], ["Si", 0.1274, 0.8737, 0.0386], ["Si", 0.3687, 0.6173, 0.038], ["Si", 0.6246, 0.3738, 0.0435], ["Si", 0.8787, 0.116, 0.0459], ["Si", 0.6231, 0.8698, 0.0395], ["Si", 0.8741, 0.6221, 0.0438], ["Si", 0.0151, 0.2232, 0.004], ["Si", 0.2213, 0.0192, 0.993], ["Si", 0.978, 0.7605, 0.0018], ["Si", 0.264, 0.4674, 0.9929], ["Si", 0.4861, 0.2758, 0.9987], ["Si", 0.7797, 0.9732, 0.004], ["Si", 0.521, 0.7195, 0.9988], ["Si", 0.7327, 0.5158, 0.0027], ["O", 0.0617, 0.8542, 0.6236], ["O", 0.1406, 0.4414, 0.9547], ["Zn", 0.9042, 0.7521, 0.9197], ["O", 0.4889, 0.7058, 0.624], ["O", 0.9571, 0.5977, 0.6511], ["O", 0.123, 0.2464, 0.7245], ["Zn", 0.3113, 0.4675, 0.6434], ["O", 0.479, 0.7021, 0.5187], ["O", 0.9022, 0.4094, 0.7773], ["O", 0.1267, 0.6339, 0.4288], ["O", 0.4484, 0.9903, 0.4616], ["Zn", 0.5406, 0.3135, 0.9014], ["B", 0.1922, 0.337, 0.7057], ["O", 0.831, 0.0204, 0.8585], ["O", 0.7923, 0.406, 0.5394], ["B", 0.1984, 0.5182, 0.9265], ["Zn", 0.1692, 0.9403, 0.9008], ["B", 0.448, 0.6939, 0.6636], ["Zn", 0.8164, 0.8708, 0.734], ["Zn", 0.0956, 0.1492, 0.4951], ["Zn", 0.5444, 0.9376, 0.6846], ["O", 0.8258, 0.8111, 0.6767], ["Zn", 0.2324, 0.6387, 0.7187], ["Zn", 0.1208, 0.6887, 0.8649], ["O", 0.2248, 0.0401, 0.5204], ["Zn", 0.6678, 0.3944, 0.6872], ["O", 0.6427, 0.5497, 0.6656], ["B", 0.5791, 0.2204, 0.8271], ["O", 0.6765, 0.9905, 0.7291], ["Zn", 0.5355, 0.5393, 0.8351], ["B", 0.7769, 0.5271, 0.5516], ["O", 0.008, 0.2827, 0.5169], ["Zn", 0.4523, 0.601, 0.9197], ["O", 0.1159, 0.126, 0.9855], ["O", 0.8761, 0.8688, 0.9854], ["O", 0.7398, 0.057, 0.9635], ["O", 0.4614, 0.2399, 0.5174], ["B", 0.3799, 0.7706, 0.8609], ["O", 0.746, 0.2699, 0.4657], ["O", 0.6259, 0.6134, 0.99], ["Zn", 0.146, 0.2791, 0.606], ["O", 0.6937, 0.586, 0.8079], ["O", 0.6038, 0.3441, 0.8225], ["Zn", 0.0762, 0.7708, 0.574], ["O", 0.1066, 0.0698, 0.8598], ["O", 0.2764, 0.3111, 0.6754], ["O", 0.7515, 0.9246, 0.5511], ["Zn", 0.9755, 0.9384, 0.8443], ["Zn", 0.9646, 0.5077, 0.6015], ["O", 0.2254, 0.2302, 0.4605], ["O", 0.6318, 0.3366, 0.7408], ["O", 0.6104, 0.7712, 0.7813], ["O", 0.6337, 0.9812, 0.6325], ["B", 0.6902, 0.0669, 0.9246], ["Zn", 0.7967, 0.9729, 0.6543], ["O", 0.926, 0.091, 0.6591], ["O", 0.234, 0.6751, 0.5715], ["O", 0.1911, 0.1099, 0.6137], ["O", 0.0549, 0.8606, 0.797], ["Zn", 0.3316, 0.1467, 0.6549], ["O", 0.9777, 0.9615, 0.7375], ["O", 0.8839, 0.8828, 0.4251], ["O", 0.8913, 0.3802, 0.7046], ["Zn", 0.2771, 0.588, 0.8052], ["O", 0.2629, 0.8206, 0.856], ["O", 0.626, 0.1307, 0.8022], ["Zn", 0.0034, 0.5186, 0.702], ["O", 0.4911, 0.7649, 0.6956], ["O", 0.4263, 0.912, 0.5589], ["B", 0.7117, 0.6966, 0.7885], ["O", 0.1644, 0.5354, 0.8883], ["Zn", 0.4859, 0.0158, 0.8579], ["Zn", 0.3797, 0.0859, 0.7498], ["O", 0.0591, 0.6864, 0.7206], ["Zn", 0.4703, 0.6958, 0.7527], ["Zn", 0.6253, 0.6469, 0.4883], ["O", 0.6166, 0.1218, 0.4288], ["O", 0.3012, 0.561, 0.9476], ["O", 0.7667, 0.6193, 0.5235], ["O", 0.4342, 0.1657, 0.6043], ["O", 0.4103, 0.0478, 0.695], ["O", 0.3735, 0.3647, 0.9826], ["Zn", 0.3567, 0.1294, 0.4886], ["Zn", 0.6302, 0.2295, 0.5097], ["O", 0.3493, 0.2445, 0.771], ["O", 0.4354, 0.53, 0.7829], ["O", 0.7253, 0.7714, 0.4646], ["Zn", 0.889, 0.2581, 0.5625], ["B", 0.1897, 0.5754, 0.5502], ["O", 0.479, 0.8423, 0.8675], ["O", 0.0991, 0.5877, 0.813], ["Zn", 0.5899, 0.9244, 0.577], ["B", 0.066, 0.9504, 0.7668], ["O", 0.7789, 0.4594, 0.958], ["Zn", 0.7833, 0.6471, 0.6554], ["Zn", 0.2685, 0.8844, 0.7968], ["Zn", 0.429, 0.5226, 0.5153], ["O", 0.8744, 0.2063, 0.748], ["O", 0.1708, 0.4595, 0.7148], ["O", 0.9343, 0.2752, 0.9653], ["Zn", 0.8382, 0.7894, 0.5147], ["O", 0.258, 0.9684, 0.9483], ["B", 0.7965, 0.0419, 0.5578], ["Zn", 0.0083, 0.7686, 0.6699], ["Zn", 0.0003, 0.1218, 0.7125], ["O", 0.7797, 0.5541, 0.5931], ["O", 0.392, 0.6441, 0.8583], ["O", 0.7444, 0.1692, 0.9033], ["O", 0.4212, 0.9797, 0.797], ["B", 0.0512, 0.1814, 0.8551], ["O", 0.2511, 0.5168, 0.5184], ["O", 0.0085, 0.8113, 0.5234], ["O", 0.2605, 0.8058, 0.4631], ["Zn", 0.1809, 0.2147, 0.7828], ["Zn", 0.0014, 0.6921, 0.7773], ["B", 0.8413, 0.1293, 0.8767], ["Zn", 0.4112, 0.8495, 0.4956], ["Zn", 0.8731, 0.2649, 0.6539], ["Zn", 0.0331, 0.024, 0.6132], ["O", 0.5107, 0.4685, 0.5658], ["Zn", 0.5882, 0.9508, 0.7809], ["O", 0.1694, 0.0236, 0.7686], ["O", 0.6056, 0.9956, 0.9085], ["O", 0.5665, 0.4872, 0.8937], ["O", 0.373, 0.3807, 0.4273], ["Zn", 0.3157, 0.0486, 0.5728], ["O", 0.9884, 0.4705, 0.4598], ["O", 0.5724, 0.2548, 0.9567], ["O", 0.7165, 0.1448, 0.5561], ["Zn", 0.7451, 0.5404, 0.9003], ["Zn", 0.0048, 0.4383, 0.8349], ["O", 0.9146, 0.0709, 0.5689], ["Zn", 0.608, 0.8183, 0.9116], ["O", 0.2977, 0.7303, 0.7657], ["Zn", 0.6991, 0.1649, 0.7467], ["Zn", 0.8669, 0.3782, 0.486], ["Zn", 0.4698, 0.3635, 0.7661], ["O", 0.9771, 0.3286, 0.6108], ["Zn", 0.9683, 0.4243, 0.9328], ["Zn", 0.6041, 0.1597, 0.6178], ["O", 0.0312, 0.8259, 0.8863], ["Zn", 0.1086, 0.4234, 0.5031], ["O", 0.699, 0.2613, 0.6508], ["O", 0.2691, 0.3938, 0.5941], ["O", 0.0672, 0.543, 0.5549], ["O", 0.5029, 0.1914, 0.8601], ["Zn", 0.5926, 0.5396, 0.6094], ["Zn", 0.7285, 0.42, 0.7879], ["B", 0.8944, 0.3303, 0.7441], ["O", 0.9035, 0.4803, 0.8818], ["O", 0.0952, 0.2742, 0.8302], ["O", 0.0468, 0.0217, 0.4579], ["O", 0.3531, 0.6099, 0.6735], ["Zn", 0.1302, 0.8965, 0.493], ["O", 0.5321, 0.5154, 0.4637], ["O", 0.7451, 0.7171, 0.9033], ["Zn", 0.4015, 0.7332, 0.573], ["O", 0.014, 0.6882, 0.9603], ["Zn", 0.418, 0.3165, 0.5698], ["Zn", 0.7577, 0.2729, 0.9594], ["O", 0.4858, 0.7522, 0.9509], ["O", 0.9387, 0.2086, 0.8739], ["O", 0.8243, 0.7353, 0.7741]]}, "definitions": "The barrier for holes is the channel's valence edge less the insulator's, and that for electrons is the insulator's conduction edge less the channel's. By our own rule, the glass's valence edge passes over one filled level for every 20 anions, which in oxides usually puts it 0.2 to 0.7 eV under the highest, and with nitrogen can put it further. Its conduction edge passes over up to as many empty levels that are spread over fewer than ten atoms.", "notes_on_the_results": {"why_null": "Most of this design's stacks have no gap, so charge can cross their interfaces and pin the line-up. The mean barriers are left null, as are those of each stack with no gap."}, "run_times": ["r²SCAN and HSE06 on the channel's crystal in our DFT code (8 atoms): 26 s on 16 vCPUs (Intel Xeon).", "melt, quench and vibrations of the glass with PET-MAD, 6 runs (147 atoms): 1,580 to 2,356 s each on 4 vCPUs (Intel Xeon).", "r²SCAN relaxation of the glass in our DFT code, 6 runs (147 atoms): 173 to 1,139 s each on 16 vCPUs (AMD EPYC, Intel Xeon).", "levels of the glass in our DFT code, once with HSE06 and twice with dielectric-dependent PBE0, 6 runs (147 atoms): 688 to 1,293 s each on 16 vCPUs (AMD EPYC, Intel Xeon).", "melt and quench of the insulator on the channel with PET-MAD, 10 runs (251 atoms): 679 to 1,970 s each on 16 vCPUs (AMD EPYC, Intel Xeon).", "r²SCAN relaxation of the stack in our DFT code, 10 runs (251 atoms): 156 to 364 s each on 16 vCPUs (AMD EPYC, Intel Xeon)."]}